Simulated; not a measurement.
{"formula": "La2Au6Si3", "space_group": "P-62m", "property": "electric field gradients and quadrupole couplings", "method": {"name": "r²SCAN", "program": "dft", "known_error": "These runs use's own PAW data, which differ from the ground state's."}, "notes": ["The gradients are for atoms at rest. Vzz is the tensor's principal value of largest size. A coupling is the size of eQVzz/h, for the isotope's tabulated quadrupole moment Q (Stone, IAEA, INDC(NDS)-0833, 2021). A site's number counts its element's sites in the structure's order.", "Spin–orbit coupling is left out, which can move the gradients at and beside Au. In our tests it moved some heavy elements' by next to nothing, and Bi's in Bi₂Se₃ by over half."], "caution": "Some of these results are doubtful; see the notes after them.", "values": {"sites": {"La": {"Vzz_1e21_V_per_m2": 3.66, "asymmetry": 0.0, "isotope": "139La", "quadrupole_coupling_size_MHz": 18.2, "highest_NQR_line_MHz": 3.9}, "Au1": {"Vzz_1e21_V_per_m2": 16.3, "asymmetry": 0.04, "Vzz_axis": "at right angles to c", "isotope": "197Au", "quadrupole_coupling_size_MHz": 216, "highest_NQR_line_MHz": 108}, "Au2": {"Vzz_1e21_V_per_m2": 24.1, "asymmetry": 0.27, "Vzz_axis": "along c", "isotope": "197Au", "quadrupole_coupling_size_MHz": 318, "highest_NQR_line_MHz": 161}, "Si": {"Vzz_1e21_V_per_m2": -0.73, "asymmetry": 0.08}}}, "structure": {"cell": {"a": 7.692, "c": 4.415}, "sites": [["La", "2c", "1/3", "2/3", 0], ["Au", "3f", 0.2115, 0, 0], ["Au", "3g", 0.6685, 0, 0.5], ["Si", "3g", 0.3464, 0, 0.5]], "relaxed_in": "r²SCAN", "starting_structure": "a calculated one from the Alexandria database"}, "ground_state": {"method": "r²SCAN", "program": "dft", "energy_above_hull_meV_per_atom": 0, "magnetic_order": "none"}, "notes_on_the_results": {"notes": ["By Löwdin's projections in the DFT code, Au1's d orbitals hold 9.60 electrons, and dxy + dx²−y² − (dxz + dyz)/2 − dz² is −0.07, with z along the axis of Vzz; Au2's d orbitals hold 9.59 electrons, and dxy + dx²−y² − (dxz + dyz)/2 − dz² is −0.08, with z along the axis of Vzz. These counts move charge from anions to cations, so they compare only between sites with like neighbours, and to about 0.03 electron. A positive imbalance makes Vzz more positive, but uneven p orbitals, which aren't counted, often outweigh it.", "The gradient at Au1 and Au2 is less sure than the known error says. Those of linear gold(I) were 11 to 38% too small, and those of square-planar gold(III) up to 1.9 mm/s off, most of all where the measured one is near zero.", "At La and Si, a coarser mesh of k-points may change the gradient by up to a quarter, or by 0.04 × 10²¹ V/m² where it is small."]}, "run_times": {"this_property": ["r²SCAN single point with electric field gradients (11 atoms, 1,215 k-points): 1.8 min on 4 vCPUs (Intel Xeon).", "r²SCAN single point with electric field gradients on a coarser k-mesh as a check (11 atoms, 539 k-points): 74 s on 4 vCPUs (Intel Xeon).", "r²SCAN single point (11 atoms, 539 k-points): 47 s on 4 vCPUs (AMD EPYC).", "Together these used 15 vCPU-minutes."]}}